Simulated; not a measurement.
{"series": "O in place of the N on the dangling bonds in a stack of Si₃N₄ on Si(001)", "what_changes": "the site", "about": "These values are gathered from the members' own records, and the series may have further members that aren't given here. A pair of members is compared in the methods that have both. The methods disagree on it if two put it in opposite orders, each by more than any stated margin, and it's otherwise too close to tell if one is within that margin. Signs are counted likewise. A percentage is null where the mean size is within the margin. Agreement between methods doesn't show that they're right.", "quantities": [{"quantity": "the energy that passivation takes up, in eV, with atoms exchanged with their elements and the Fermi level at mid-gap in Si", "methods_and_checks": ["Plane-wave PAW DFT, with waves that fade out about a cutoff of 510 eV and end at 561, the one k-point (¼, ¼, ¼) and 0.01 eV of Gaussian smearing. The meta-GGA r²SCAN and the screened hybrid HSE06 each relaxed all the atoms, at a fixed lattice. The learned potential PET-MAD proposed the forms. Each defect is in its lowest held charge, and a group such as OH is whole unless a note says otherwise. A layer's band edges are calculated apart, in the same functional on a k-mesh, and lined up by the potential at its inner atoms. They are the bulk material's, and lack a thin layer's confinement, though a monolayer's are those of the lone sheet. A crystal's have r²SCAN's shift from spin–orbit coupling, which nothing else has, and a glass's lie in the tails of its bands. Against 10 measured activation energies of H₂'s reaction with dangling bonds and of the H's loss, with zero-point terms, HSE06 was 0.35 eV off on average (16% of their size). That missed our marks, but beat predicting no change between like cases. The others' mean misses were: HISS 0.36 eV (17%), r²SCAN 0.39 eV (18%). At the Si and Ge of a channel, its barriers counted from H₂ in the gas were on average 0.33 eV too low (21%), and its energies to free an H atom 0.48 eV too high (18%). Some of the measured barriers count from H₂ dissolved in the oxide, which could move that first error by 0.1 eV (6%) either way. Those are all in Si, SiGe, SiC or SiO₂, and no other material's, passivant's or step's energy was checked. r²SCAN's anharmonic X–H stretches were on average 2.6% from 12 measured ones, some of them on free surfaces. That failed our check, as it did no better between like cases than predicting no change. Against 10 measured levels of dangling bonds at Si and SiC under SiO₂, HSE06 was 0.58 eV off on average (28% of the gap). That failed our check, as it did no better between like cases than predicting no change. On Si its +1/0 levels were on average 0.31 eV too low (28%), and its 0/−1 levels 0.13 eV too high (12%). On SiC those of a C adatom over a second-layer C, which may not be the measured centre, were 2.01 eV too high (62%). Against 46 measured levels of main-group defects in bulk crystals, placed in the middle of such stacks' channels, HSE06 gave a value for 43, and was 0.13 eV off on average (7% of the gap). That missed our marks, but beat predicting no change between like cases. Against 24 measured levels of transition metals placed likewise, HSE06 was 0.18 eV off on average (13% of the gap). That passed our check. Against 9 measured levels in insulators, which are less surely assigned, HSE06 gave a value for 7, and was 0.54 eV off on average (8% of the insulator's calculated gap), mostly too low. That missed our marks, but beat predicting no change between like cases. Against 36 measured valence offsets at insulators, HSE06 was 0.73 eV off on average (36% of their size), mostly too low. That missed our marks, but beat predicting no change between like cases. HSE06's isotropic hyperfine couplings were a median of 22% from 9 measured ones. That missed our marks, but beat predicting no change between like cases. For Si₃N₄ on Si(001), the HSE06 barrier for holes from Si into amorphous Si₃N₄, as a mean over its interfaces, is 0.43 eV (23%) under the median of 5 laboratories' measurements. For Si₃N₄ on Si(001), the HSE06 barrier for electrons from the valence edge of Si into amorphous Si₃N₄, as a mean over its interfaces, is 0.20 eV (6%) under one laboratory's measurement. At the nitride's K centre (a dangling bond on Si with three N behind it), HSE06 had the neutral's spin on that Si, as measured, at 6 of 6 sites, and the measured negative U at 2 of 6 sites (with no value at 1). The mean of its two levels was 1.22 eV too low (27% of the gap). This is no independent check. "], "members": [{"member": "a dangling bond on N, backed by two Si, at H134, 0.4 Å into the amorphous Si₃N₄ from interface 1, Si(001) under Si₃N₄", "note": "Bare: In HSE06's charge +1 and 0 every held start rebonded, so that the defect left the site at which it was made, or spread into the glass. A level to a charge that stayed includes that rearrangement, which needn't be undone when the carrier returns. Bare: In HSE06's charge −1 one of the stack's own H atoms has left its bond (N141–H142), which makes another defect. Its energy and levels include that reaction.", "HSE06": -3.65, "HISS": -3.74, "r²SCAN": -3.52}, {"member": "a dangling bond on N, backed by two Si, at H136, 0.6 Å into the amorphous Si₃N₄ from interface 2, Si(001) under Si₃N₄", "note": "At mid-gap HSE06 has the charge −1 when bare, and 0 with the passivant.", "HSE06": -3.9, "HISS": -4.13, "r²SCAN": -3.79}], "agreement": {"margin": 0.05, "all methods": {"on_each_member's_sign": {"agree": 2, "disagree": 0}, "on_each_pair's_order": {"agree": 1, "disagree": 0}}, "HISS against HSE06": {"on_each_member's_sign": {"agree": 2, "disagree": 0}, "on_each_pair's_order": {"agree": 1, "disagree": 0}, "mean_difference": -0.16, "mean_absolute_difference_as_percent_of_the_mean_size": 4.2, "mean_absolute_difference_in_changes_between_members_as_percent_of_their_mean_size": 56.0}, "r²SCAN against HSE06": {"on_each_member's_sign": {"agree": 2, "disagree": 0}, "on_each_pair's_order": {"agree": 1, "disagree": 0}, "mean_difference": 0.12, "mean_absolute_difference_as_percent_of_the_mean_size": 3.2, "mean_absolute_difference_in_changes_between_members_as_percent_of_their_mean_size": 8.0}}}]}